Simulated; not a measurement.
{"formula": "CuBe2", "space_group": "Fd-3m", "property": "electric field gradients and quadrupole couplings", "method": {"name": "r²SCAN", "program": "dft", "known_error": "In our tests on 74 crystals, 83 quadrupole couplings of various elements lay typically 10% from the measured ones, and within 25% four times in five, though small ones can be far off."}, "notes": ["The gradients are for atoms at rest. Vzz is the tensor's principal value of largest size. A coupling is the size of eQVzz/h, for the isotope's tabulated quadrupole moment Q (Stone, IAEA, INDC(NDS)-0833, 2021)."], "values": {"sites": {"Cu": {"Vzz_1e21_V_per_m2": 0.0}, "Be": {"Vzz_1e21_V_per_m2": -0.36, "asymmetry": 0.0, "Vzz_axis": "along ⟨111⟩", "isotope": "9Be", "quadrupole_coupling_size_MHz": 0.46, "highest_NQR_line_MHz": 0.23}}}, "structure": {"origin_choice": 2, "cell": {"a": 5.962}, "sites": [["Cu", "8a", 0.125, 0.125, 0.125], ["Be", "16d", 0.5, 0.5, 0.5]], "relaxed_in": "r²SCAN", "starting_structure": "a calculated one from the Materials Project"}, "ground_state": {"method": "r²SCAN", "program": "dft", "energy_above_hull_meV_per_atom": 0, "magnetic_order": "none"}, "notes_on_the_results": {"notes": ["Among the atoms of Be, Vzz lies along 4 different directions."]}, "run_times": {"this_property": ["r²SCAN single point with electric field gradients, 2 runs (6 atoms): 4 s (15×15×15 k-mesh) and 6 s (19×19×19 k-mesh) on 4 vCPUs (AMD EPYC)."]}}